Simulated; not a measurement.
{"formula": "Ba2GaSn3", "space_group": "Cm", "property": "surface energy and work function", "of": {"face": "(1 0 0)", "terminations": ["Ba, with Ga at 2.09 Å beneath it as cut", "Ba, with Sn at 2.26 Å beneath it as cut"]}, "method": {"name": "r²SCAN on a slab", "program": "dft", "known_error": "In our r²SCAN tests, work functions were 0.2 eV too low on average and up to 0.7 (37 faces of 16 crystals), and five elements' mean surface energies within 21% of measurement; compounds' are untested."}, "notes": ["The surface stress is rough: in our test on one face of a metal, it went from 0.8 to 1.9 N/m with the mesh and the thickness.", "The cut parts a slightly buckled plane of atoms, and a face that ends in the whole plane can have very different values.", "The cut breaks 18.7 Ba–Sn (3.51 to 4.12 Å) and 5.3 Ba–Ga (3.46 Å) bonds per nm², for the two new faces together.", "The slab's two sides differ, so its energy and stress are their means, and any pair of numbers is in the order of the terminations.", "The slab is bare and stoichiometric. A learned potential (PET-OMat) chose its cut and starting positions, from which r²SCAN relaxed it, with its middle held. A reconstruction may have been missed, and no other thickness was tried.", "The values leave out spin–orbit coupling."], "values": {"mean_surface_energy_J_per_m2": 0.74, "work_function_eV": [1.56, 1.58], "mean_tensile_surface_stress_averaged_over_directions_N_per_m": 0.2, "outer_atoms_move_out_from_slab_middle_A": [{"Ba": -0.26}, {"Ba": -0.49}]}, "structure": {"cell": {"a": 13.53, "b": 4.649, "c": 8.065, "beta": 126.5}, "sites": [["Ba", "2a", 0, 0, 0], ["Ba", "2a", 0.4919, 0, 0.4991], ["Ga", "2a", 0.192, 0, 0.8651], ["Sn", "2a", 0.2842, 0, 0.6391], ["Sn", "2a", 0.7014, 0, 0.3718], ["Sn", "2a", 0.776, 0, 0.0972]], "relaxed_in": "r²SCAN", "starting_structure": "a calculated one from the Alexandria database", "slab": {"atoms": 18, "thickness_A": 16.3, "surface_cell": {"a": 4.65, "b": 8.06, "gamma": 90.0}}}, "ground_state": {"method": "r²SCAN", "program": "dft", "energy_above_hull_meV_per_atom": 18, "magnetic_order": "none"}, "notes_on_the_results": {"notes": ["Another cut of this face gives 0.72 J/m², as the mean of its two sides."]}, "run_times": {"this_property": ["The learned potential PET-OMat, first guess at the structure, which DFT may not use (6 atoms): 7 s on 4 vCPUs (AMD EPYC).", "The learned potential PET-OMat, screening and relaxations of candidate slabs, 4 runs (at most 112 atoms): from 34 s (1 face) to 2.6 min (14 faces) on 16 vCPUs (AMD EPYC), summing to 5.2 min.", "r²SCAN relaxation in a fixed cell, 6 runs (cell with vacuum): from 30 s (12 atoms, 64 k-points, 5 steps) to 2.6 min (36 atoms, 20 k-points, 6 steps) on 16 vCPUs (Intel Xeon), summing to 6.0 min.", "r²SCAN single point, 10 runs: from 21 s (12 atoms, 144 k-points, cell with vacuum) to 95 s (36 atoms, 42 k-points, cell with vacuum) on 16 vCPUs (Intel Xeon), summing to 9.7 min.", "Together these used 5.6 vCPU-hours.", "These runs were for 6 cuts of its faces together."]}}